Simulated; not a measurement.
{"material": "P3₂21 SiO₂(10-10) on P4/mmm TiAl(101)", "what": "A dielectric film's permittivity, and the inverse capacitance of its ideal interface, calculated in r²SCAN+rVV10", "check_against_measurements": "The interface capacitance from this method failed its check against measurements, so it is only an ideal, abrupt interface's and shouldn't be taken for a real device's. On six measured capacitors it did worse than guessing, being about 60 m²/F too low for two of amorphous Al₂O₃, for which sapphire stood in, and from 7 too low to 9 too high for the others. The permittivities were far better than guessing, but also missed the bars that were set beforehand: the static one through a few crystals with soft modes, and the electronic one narrowly.", "cell": {"method": "Both lattices are from r²SCAN+rVV10 in VASP, and the electrode is strained to fit the film. This is the pair's smallest fit, whose faces needn't be those that would grow. The learned potential PET-MAD, with D3's dispersion, relaxed 32 placings and chose the endings and how the two lie. r²SCAN+rVV10 in our DFT code then relaxed the stack to 0.01 eV/Å, within any symmetry that it nearly had, and with the electrode's last 3 Å held where that potential left it. The DFT runs have no spin. It wasn't searched for unstable modes, and nothing tests whether the two would react.", "film": {"bulk_lattice_lengths_A": [4.874, 4.874, 5.383], "atoms": 45, "thickness_between_outer_atoms_A": 20.3, "plane_at_the_interface_before_relaxing": "1 O"}, "electrode": {"bulk_lattice_lengths_A": [2.806, 2.806, 4.061], "atoms": 20, "thickness_between_outer_atoms_A": 9.4, "plane_at_the_interface_before_relaxing": "2 Ti and 2 Al", "strain_in_the_plane": "−1.3% and −4.1%"}, "shortest_distance_across": "2.00 Å, from the electrode's Al to the film's O"}, "definitions": "The permittivity is along the film's normal. For a film of thickness t, 1/C per area is t/(ε ε₀) plus this one interface's inverse capacitance, and a capacitor's other interface adds its own. t counts from where the film would begin if all its atoms had the density of its middle, and each Å by which that plane is moved into the film adds 11.29/ε m²/F. A negative value only means that the film acts thinner than t. The added oxide thickness is the same quantity in Å of SiO₂. The electrode's imperfect screening is included. A small part of that, the Fermi level's rise within its bands, was worked out from its levels outside the program. Here t counts from 0.99 Å above the electrode's highest atom. Our DFT code's own output counts t from the input's dielectric_boundary, midway between the two sides, and lacks that small part, so it prints another value.", "with_relaxed_ions": {"method": "r²SCAN+rVV10, on 6×5 k-points with 0.15 eV of Gaussian smearing. A charged sheet over the film draws in 3×10¹² electrons per cm², and the values come from a straight line through the potential's change in the film. The ions relax in its field, at 0 K, with the film free along its normal and in shear but clamped in its plane. Constant forces cancel those that the first relaxation left.", "program": "Our DFT code (PAW, 500 eV)", "known_error": "The permittivity was a median of 4% from measurements at room temperature, on 39 crystals, but four of the five measured above 30 came out 18 to 110% too high. The inverse capacitance failed its check, and in trials on about 40 stacks a thicker film, a tighter relaxation or an electrode's finer k-mesh moved it by up to 0.8 m²/F, but for one that then fell into another structure.", "warnings": ["Some of these results are doubtful; see the notes after them."], "errors_from_the_lines_bend_and_any_leak_alone": {"permittivity": 0.08, "inverse_capacitance_m2_per_F": 0.4}, "static_permittivity": 4.6, "inverse_interface_capacitance_m2_per_F": -1.8, "added_oxide_thickness_A": -0.6, "notes_on_the_results": {"warnings": ["The gate stack's results may be inaccurate because the permittivity varies by 1.7% near the middle of the film. Use a thicker film of one material."]}}, "with_frozen_ions": {"method": "r²SCAN+rVV10, on 6×5 k-points with 0.15 eV of Gaussian smearing. A charged sheet over the film draws in 3×10¹² electrons per cm², and the values come from a straight line through the potential's change in the film. The ions are frozen.", "program": "Our DFT code (PAW, 500 eV)", "known_error": "The permittivity was 5% too high on average, against 36 measured crystals. This inverse capacitance wasn't compared with measurements. A k-mesh twice as fine moved it by up to 0.3 m²/F on ten electrodes. VASP repeated it within 0.5 on five of the six stacks that had a value in both codes.", "errors_from_the_lines_bend_and_any_leak_alone": {"permittivity": 0.007, "inverse_capacitance_m2_per_F": 0.1}, "electronic_permittivity": 2.43, "inverse_interface_capacitance_m2_per_F": -2.8, "added_oxide_thickness_A": -1.0}, "bulk_crystal": {"method": "The dielectric response of the film's bulk crystal in r²SCAN+rVV10, along the film's normal, at 0 K and in a fixed cell", "program": "our DFT code", "known_error": "Against measurements, the electronic value was 5% too high on average (41 crystals). The static one was a median of 5% off (43), but up to 60% too high where a mode is soft, and over three times too high in rutile.", "pressure_at_this_lattice_GPa": -0.2, "static_permittivity": 4.51, "electronic_permittivity": 2.43}, "structure": {"about": "As relaxed above. The first 45 atoms are the film's.", "cell_in_the_plane_A": [[4.874, 0.0], [0.0, 5.383]], "symbols": "O Si O O O Si Si O O O Si O O O Si Si O O O Si O O O Si Si O O O Si O O O Si Si O O O Si O O O Si Si O O Ti Al Ti Al Ti Al Ti Al Ti Al Ti Al Ti Al Ti Al Ti Al Ti Al", "positions_A": "3.77 5.02 37.03; 4.60 3.95 36.36; 4.22 2.40 36.18; 1.06 4.23 35.51; 2.16 1.21 34.95; 3.65 1.78 34.80; 1.21 5.43 34.41; 4.61 0.66 34.15; 3.63 3.06 33.78; 1.77 4.80 33.04; 2.74 3.60 32.54; 1.85 2.37 31.98; 3.70 4.18 31.39; 4.70 1.18 30.81; 1.30 1.78 30.59; 3.74 -0.01 30.29; 2.26 0.59 30.05; 1.28 2.98 29.50; 4.28 4.76 28.90; 0.34 3.57 28.33; 4.28 2.38 27.77; 1.27 4.17 27.16; 2.25 1.18 26.62; 3.73 1.78 26.38; 1.30 -0.01 26.08; 4.69 0.59 25.85; 3.70 2.97 25.29; 1.85 4.78 24.68; 2.76 3.57 24.12; 1.80 2.40 23.56; 3.69 4.14 22.94; 4.66 1.17 22.46; 1.25 1.77 22.18; 3.71 -0.01 21.89; 2.23 0.58 21.68; 1.17 2.92 21.05; 4.30 4.84 20.49; 0.23 3.56 19.91; 4.00 2.47 19.43; 1.13 3.99 18.64; 2.00 1.04 18.56; 3.42 1.67 18.18; 1.16 5.31 17.66; 4.45 0.49 17.68; 3.29 2.51 16.77; 2.84 3.75 6.13; 0.42 5.09 6.00; 4.43 3.75 8.45; 1.99 5.09 8.42; 1.14 3.75 10.75; 3.57 5.09 10.77; 2.66 3.73 13.11; 0.24 5.09 13.09; 4.28 3.69 15.36; 1.82 5.08 15.33; 2.84 1.05 6.13; 0.42 2.40 6.00; 4.43 1.06 8.45; 1.99 2.40 8.42; 1.13 1.06 10.76; 3.57 2.40 10.77; 2.68 1.06 13.11; 0.24 2.40 13.08; 4.31 1.07 15.44; 1.79 2.40 15.44"}, "run_times": ["structure search with the learned potential PET-MAD and D3 (65 atoms): 182 s on 16 vCPUs (Intel Xeon).", "r²SCAN+rVV10 relaxation of the stack in our DFT code (65 atoms): 162 s on 16 vCPUs (AMD EPYC).", "r²SCAN+rVV10 gating of the stack with frozen ions in our DFT code (65 atoms): 216 s on 16 vCPUs (AMD EPYC).", "r²SCAN+rVV10 gating of the stack with relaxed ions in our DFT code (65 atoms): 617 s on 16 vCPUs (AMD EPYC).", "r²SCAN+rVV10 dielectric response of the bulk crystal in our DFT code (9 atoms): 28 s on 16 vCPUs (AMD EPYC)."]}